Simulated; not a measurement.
{"formula": "EuRuB", "space_group": "P4/nmm", "property": "electric field gradients and quadrupole couplings", "method": {"name": "r²SCAN+rVV10", "program": "dft", "known_error": "In our tests on 74 crystals, none a known magnet or with a U, 83 quadrupole couplings lay typically 10% from the measured ones, but small ones can be far off, and in four salts with nearly degenerate d orbitals Fe's Mössbauer splittings were mostly 1.6 to 3 times too large."}, "notes": ["The gradients are for atoms at rest. Vzz is the tensor's principal value of largest size. A coupling is the size of eQVzz/h, for the isotope's tabulated quadrupole moment Q (Stone, IAEA, INDC(NDS)-0833, 2021).", "Spin–orbit coupling is left out, which can move the gradients at and beside Eu. In our tests it moved some heavy elements' by next to nothing, and Bi's in Bi₂Se₃ by over half.", "We haven't compared a gradient at Eu with measurement, so the known error doesn't cover it.", "The gradients are those of the magnetic state, whose order, uneven filling of the orbitals or slight distortion can give a site a gradient or an asymmetry that the structure's symmetry forbids. Where it makes a site's atoms differ, the largest is given. An NQR line leaves out the hyperfine field of that order, which would split it.", "The remaining notes are on the crystal's structure and ground state.", "r²SCAN puts Eu's filled 4f levels too high, which narrows the gap of a compound of divalent Eu or closes it, and its volume can be 5% too small."], "caution": "Some of these results are doubtful; see the notes after them.", "values": {"sites": {"Eu": {"Vzz_1e21_V_per_m2": -10.8, "asymmetry": 0.0, "isotope": "151Eu", "quadrupole_coupling_size_MHz": 236, "highest_NQR_line_MHz": 70.7}, "Ru": {"Vzz_1e21_V_per_m2": 17.1, "asymmetry": 0.0, "isotope": "101Ru", "quadrupole_coupling_size_MHz": 190, "highest_NQR_line_MHz": 56.9}, "B": {"Vzz_1e21_V_per_m2": 1.61, "asymmetry": 0.0, "Vzz_axis": "along c", "isotope": "11B", "quadrupole_coupling_size_MHz": 1.58, "highest_NQR_line_MHz": 0.792}}}, "structure": {"origin_choice": 2, "cell": {"a": 3.975, "c": 7.724}, "sites": [["Eu", "2c", 0.25, 0.25, 0.3066], ["Ru", "2a", 0.75, 0.25, 0], ["B", "2c", 0.25, 0.25, 0.9106]], "relaxed_in": "r²SCAN+rVV10", "starting_structure": "a guess, made by putting other elements into another crystal's structure, and relaxing or resizing it with learned potentials"}, "ground_state": {"method": "r²SCAN+rVV10", "program": "dft", "energy_above_hull_meV_per_atom": 18, "magnetic_order": "ferromagnetic"}, "notes_on_the_results": {"notes": ["By Löwdin's projections, B's p orbital along the axis of Vzz holds 0.71 electrons, and the two across it 0.86 each on average. These counts move charge from anions to cations, so they compare only between sites with like neighbours, and to about 0.03 electron. In our tests an imbalance of under 0.2 electron followed the gradient poorly.", "At Eu and Ru, a coarser mesh of k-points may change the gradient by up to a quarter, or by 0.04 × 10²¹ V/m² where it is small.", "The remaining notes are on the crystal's structure and ground state.", "r²SCAN+rVV10 can choose the wrong magnetic order in a metal."]}, "run_times": {"this_property": ["r²SCAN+rVV10 single point with electric field gradients, 2 runs (6 atoms, spin-polarised): 17 s (1,536 k-points) and 38 s (3,150 k-points) on 16 vCPUs (AMD EPYC).", "r²SCAN+rVV10 single point (6 atoms, 784 k-points, spin-polarised): 43 s on 4 vCPUs (AMD EPYC).", "Together these used 18 vCPU-minutes."]}}